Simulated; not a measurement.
{"formula": "Sc5Mg2Pd2Pt", "space_group": "P4/mbm", "property": "plasma frequency and Fermi velocity", "method": {"name": "r²SCAN", "program": "The DFT code and BoltzTraP2 26.3.1", "known_error": "In our tests on 28 metals, its plasma frequencies missed the measured ones by 13% in the median and were mostly too high, most of all in the magnets Fe and FeSn, at 1.7 and 2.6 times the measured."}, "notes": ["BoltzTraP2 interpolated the bands from 375 irreducible k-points. The sums over the Fermi surface are at 300 K, without spin–orbit coupling. The plasma frequency is Drude's, unscreened. All electrons are taken to have one mean free path λ, which isn't calculated. Correlations that make electrons heavier are left out."], "structure": {"cell": {"a": 11.198, "c": 3.339}, "sites": [["Sc", "2c", 0, 0.5, 0.5], ["Sc", "8j", 0.0654, 0.1917, 0.5], ["Mg", "4g", 0.1754, 0.6754, 0], ["Pd", "4g", 0.3665, 0.8665, 0], ["Pt", "2a", 0, 0, 0]], "relaxed_in": "r²SCAN", "starting_structure": "a calculated one from the Alexandria database"}, "values": {"plasma_frequency_eV": 2.68, "rms_fermi_velocity_1e5_m_per_s": 2.89, "resistivity_times_mean_free_path_1e-16_ohm_m2": 21.6, "lowest_plasma_frequency_eV": 2.42, "highest_plasma_frequency_eV": 3.14, "resistivity_times_mean_free_path_along_best_axis_1e-16_ohm_m2": 19.2, "resistivity_times_mean_free_path_along_worst_axis_1e-16_ohm_m2": 22.9}, "ground_state": {"method": "r²SCAN", "program": "dft", "energy_above_hull_meV_per_atom": 41, "magnetic_order": "none"}, "notes_on_the_results": {"notes": ["The plasma frequency is 2.42 eV in the ab plane and 3.14 along c, with a root mean square of 2.68. On their own k-mesh, these sums have 0.69 states per eV and atom at the Fermi level.", "The resistivity times λ is 22.9 × 10⁻¹⁶ Ω m² in the ab plane and 19.2 along c, with a harmonic mean of 21.6."]}, "run_times": {"this_property": ["r²SCAN single point with band energies, 7 runs (20 atoms, 108 k-points): from 15 s (bands at 30 k-points) to 2.0 min (bands at 320 k-points) on 16 vCPUs, summing to 6.6 min.", "BoltzTraP2, band interpolation and Boltzmann transport, 4 runs (20 atoms): from 3 s (14 bands, 30 irreducible k-points) to 5 s (15 bands, 375 irreducible k-points) on 4 vCPUs (Intel Xeon), summing to 15 s.", "Together these used 1.8 vCPU-hours."]}}